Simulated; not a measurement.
{"formula": "Mg5Zr3", "space_group": "P4/mmm", "property": "Bader charges", "method": {"name": "r²SCAN, with Bader's analysis of the density", "program": "our DFT code", "known_error": "In our tests on over 100 crystals, our DFT code's and VASP's mean charges of an element differed by 0.01 e in the median, and by about 0.3 e at most, in perchlorates, where our DFT code's match a calculation with all the electrons."}, "notes": ["Sites are numbered by element in the order of the structure's list, and are given only where an element's atoms differ by 0.05 e or more.", "A Bader charge is not an oxidation state: in a salt it's usually smaller, and in an alloy it also counts how the atoms share the space.", "Our own script averages the atoms' charges, and gives any maximum of the density on a bond between two like atoms of a non-metal or metalloid to those atoms.", "Electrons between the atoms, as in an electride, count as an atom's unless the density has a maximum there."], "values": {"mean_charges_e": {"Mg": 0.16, "Zr": -0.27}, "charges_of_unlike_sites_e": {"Mg1": -0.31, "Mg2": 0.71, "Mg3": -0.15, "Zr1": 0.37, "Zr2": -0.58}, "mean_basin_volumes_Å3": {"Mg": 20.1, "Zr": 26.9}}, "structure": {"cell": {"a": 3.209, "c": 17.62}, "sites": [["Mg", "1a", 0, 0, 0], ["Mg", "2g", 0, 0, 0.2427], ["Mg", "2h", 0.5, 0.5, 0.1206], ["Zr", "1b", 0, 0, 0.5], ["Zr", "2h", 0.5, 0.5, 0.3732]], "relaxed_in": "r²SCAN", "starting_structure": "a calculated one from the Alexandria database"}, "ground_state": {"method": "r²SCAN", "program": "our DFT code", "energy_above_hull_meV_per_atom": 19, "magnetic_order": "none"}, "run_times": {"this_property": ["Our DFT code, r²SCAN single point with Bader charges (8 atoms, 484 k-points): 23 s on 4 vCPUs (AMD EPYC)."]}}